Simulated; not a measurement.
{"formula": "Rb3Na2MgF9", "space_group": "P-3m1", "property": "band gap", "method": {"name": "HSE06, without phonons or spin–orbit coupling", "program": "dft", "known_error": "In our tests HSE06 and r²SCAN disagreed on which magnets are half-metals, as on Co₂MnSi and Co₂FeSi, and we have no test of one spin's gap against measurement."}, "notes": ["HSE06 exaggerates a metal's splitting of the spins, and can make a half-metal of one that really has no such gap, or no moments.", "The calculation keeps the crystal's symmetry, so it could miss a gap that needs orbitals or charges to order, or atoms to pair.", "The remaining notes are on the crystal's structure and ground state.", "r²SCAN can give a metal moments that are too large, or that the real one lacks, and can choose the wrong order."], "caution": "The crystal's structure or ground state is in some doubt; see the notes after the results.", "values": {"band_gap_eV": 0.0, "gap_of_one_spin_eV": 9.16, "sizes_of_the_largest_moments_within_atomic_spheres_μB": {"F": 0.43}}, "structure": {"cell": {"a": 5.931, "c": 7.679}, "sites": [["Rb", "1a", 0, 0, 0], ["Rb", "2d", "1/3", "2/3", 0.3316], ["Na", "2d", "1/3", "2/3", 0.8101], ["Mg", "1b", 0, 0, 0.5], ["F", "3e", 0.5, 0, 0], ["F", "6i", 0.1551, 0.8449, 0.6497]], "relaxed_in": "r²SCAN", "starting_structure": "a calculated one from the Alexandria database"}, "ground_state": {"method": "r²SCAN", "program": "dft", "energy_above_hull_meV_per_atom": 64, "band_gap_eV": 0.0, "magnetic_order": "ferromagnetic"}, "notes_on_the_results": {"notes": ["It is a half-metal in HSE06: the majority spin has a gap of 9.16 eV, with the Fermi level about 0.7 eV above the gap's lower edge.", "In r²SCAN it is a half-metal too.", "The remaining notes are on the crystal's structure and ground state.", "The ground state's Fermi level lies about 0.2 eV below a gap of about 7.8 eV, with 2 holes between them for every 15 atoms. The crystal's carriers and moments are those of holes in its anions' p bands. A functional without exact exchange spreads such holes too far, and so can a hybrid on the same symmetric structure. A real crystal would probably trap them, on single anions or in bonds between two, and not be a magnetic metal."]}, "run_times": {"this_property": ["HSE06 single point with band energies (15 atoms, 100 k-points, bands at 7 k-points, spin-polarised): 2.4 min on 16 vCPUs (Intel Xeon)."]}}